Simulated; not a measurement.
{"formula": "Pm3Sm5N8", "space_group": "R-3m", "property": "relaxed structure and formation energy", "method": {"name": "r²SCAN", "program": "our DFT code", "known_error": "On compounds of trivalent lanthanides with 4f in the core in our tests, it missed measured volumes by 1.5% and five formation enthalpies by 0.1 eV per atom on average. Its competing phases and elements may have used any of our builds. Put on one zero, their energies agreed within 0.13 meV per atom in nine of ten, but about one magnetic run in fifty ended in another state."}, "notes": ["A learned potential took the relaxation's first steps, and DFT finished it. No distortion of lower symmetry was looked for, except any that an order of spins or orbitals brings, so the crystal may be unstable against one.", "The hull is built from a list of measured and predicted phases of these elements, in the same method. Most of those were relaxed by a learned potential and then loosely by DFT, which in a few left the potential's cell as it was.", "The density takes Pm's mass number as 145.", "A label such as Sm1 counts that element's sites, in the structure's order.", "The formation energy is relative to double hcp Pm, rhombohedral Sm and N₂ molecules.", "Our list of phases has no other structure of this formula, so none was compared.", "Pm and Sm are calculated as trivalent, with their 4f electrons held in the core, so those moments and levels are left out. Their PAW files are pslibrary's, regenerated with an added f projector that was set by agreement with VASP.", "Holding 4f in the core leaves false steps in formation energy from one lanthanide to the next. The energy above the hull mostly cancels these steps. A frozen 4f shell overstates the lanthanides' contraction. In our r²SCAN tests against measured cells, insulators' volumes were typically 2% too large with Pr or Nd and 1 to 2% too small with Dy to Tm, against 0.5% too large with Y, La or Lu. Sm's empty 4f level may really lie below the conduction band, and narrow the gap.", "Promethium has no stable isotope, so this crystal is radioactive."], "caution": "Some of these results are doubtful; see the notes after them.", "structure": {"cell": {"a": 7.173, "c": 17.572}, "sites": [["Pm", "9d", 0.5, 0, 0.5], ["Sm", "3a", 0, 0, 0], ["Sm", "3b", 0, 0, 0.5], ["Sm", "9e", 0.5, 0, 0], ["N", "6c", 0, 0, 0.2507], ["N", "18h", 0.1662, 0.8338, 0.5838]], "relaxed_in": "r²SCAN", "before_relaxation": {"source": "a calculated one from the Alexandria database", "space_group": "R-3m", "cell": {"a": 7.197, "c": 17.63}, "sites": [["Pm", "9d", 0.5, 0, 0.5], ["Sm", "3a", 0, 0, 0], ["Sm", "3b", 0, 0, 0.5], ["Sm", "9e", 0.5, 0, 0], ["N", "6c", 0, 0, 0.2505], ["N", "18h", 0.1663, 0.8337, 0.5837]]}}, "values": {"formation_energy_eV_per_atom": -1.717, "energy_above_hull_meV_per_atom": 1, "band_gap_eV": 0.17, "gap_is_direct": true, "least_direct_gap_eV": 0.17, "density_g_per_cm3": 8.26, "volume_Å3_per_atom": 16.31, "magnetic_order_without_4f_moments": "none", "dimensions_of_bonding": 3, "is_polar": false, "nearest_neighbours_Å": {"Sm–N": 2.53, "Pm–N": 2.54}, "neighbours": {"Pm": "6 N at 2.54 Å, 4 Pm at 3.59 Å and 8 Sm at 3.59 Å [PmN₆ octahedron]", "Sm1": "6 N at 2.54 Å, 6 Sm at 3.59 Å and 6 Pm at 3.59 Å [SmN₆ octahedron]", "Sm2": "6 N at 2.54 Å, 6 Pm at 3.59 Å and 6 Sm at 3.59 Å [SmN₆ octahedron]", "Sm3": "6 N at 2.53 Å, 8 Sm at 3.59 Å and 4 Pm at 3.59 Å [SmN₆ octahedron]", "N1": "3 Sm at 2.53 Å and 3 Pm at 2.54 Å", "N2": "4 Sm (2 at 2.53 and 2 at 2.54 Å) and 2 Pm at 2.54 Å"}, "lowest_mixture_of_other_formulas": [{"formula": "SmN", "space_group": "Fm-3m", "share_of_atoms": 0.625, "formation_energy_eV_per_atom": -1.745, "structure_is_from": "the Materials Project"}, {"formula": "PmN", "space_group": "Fm-3m", "share_of_atoms": 0.375, "formation_energy_eV_per_atom": -1.671, "structure_is_from": "the Materials Project"}], "energy_above_that_mixture_meV_per_atom": 1}, "notes_on_the_results": {"notes": ["With a gap as narrow as this crystal's, r²SCAN can put the wrong valley lowest, as it does in Ge.", "Through its 6 N, Pm shares edges with 4 Pm and 8 Sm, and corners with 6 Sm. Through their 6 N, Sm1 and Sm2 each share edges with 6 Pm and 6 Sm, and corners with 6 Sm (Sm–N–Sm 180°). Through its 6 N, Sm3 shares edges with 4 Pm and 8 Sm, and corners with 6 Pm.", "No moments survive from a start with parallel spins.", "The band gap is direct, at Γ.", "In r²SCAN, a gap as narrow as this crystal's is often half the real one, or less."]}, "run_times": {"relaxation_and_ground_state": ["The learned potential PET-OMat, first guess at the structure, which DFT may not use (16 atoms): 14 s on 4 vCPUs (AMD EPYC).", "Our DFT code, r²SCAN single point, 5 runs (16 atoms): from 9 s (4×4×4 k-mesh, light settings) to 26 s (50 k-points, spin-polarised) on 4 vCPUs (Intel Xeon), summing to 98 s.", "Our DFT code, r²SCAN relaxation (16 atoms, 4×4×4 k-mesh, 6 steps): 23 s on 4 vCPUs (Intel Xeon).", "Our DFT code, r²SCAN single point with band energies (16 atoms, 108 k-points, bands at 60 k-points): 9 s on 16 vCPUs (Intel Xeon).", "Our DFT code, r²SCAN single point with band energies, 2 runs (16 atoms, 108 k-points, bands at 3 k-points): 12 to 13 s each on 4 vCPUs (Intel Xeon).", "Together these used 13 vCPU-minutes."]}}